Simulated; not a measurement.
{"formula": "C12H10Br4Hg2N4", "space_group": "P-1", "property": "relaxed structure and formation energy", "method": {"name": "r²SCAN+rVV10", "program": "dft", "known_error": "On molecular and organic crystals with hydrogen in our tests, none with a Hubbard U, it put 14 formation energies 0.1 eV per atom below their measured enthalpies, and made volumes 5% too small, on average. Its competing phases and elements may have used one too. Put on one zero, their energies agreed within 0.13 meV per atom in nine of ten, but about one magnetic run in fifty ended in another state."}, "notes": ["The values with spin–orbit coupling rest on a further run, with no atom moved. All the others leave it out.", "The hull is built from a list of measured and predicted phases of these elements, in the same method. Most of those were relaxed by a learned potential and then loosely by DFT, which in a few left the potential's cell as it was.", "The formation energy leaves out zero-point energy, which matters with so much hydrogen.", "An organic compound can lie far above the hull and still keep, since its bonds change only over high barriers.", "The groups are judged by their atoms' distances, and leave out bonds to metals.", "A label such as C1 counts that element's sites, in the structure's order.", "Our list of phases has no other structure of this formula, so none was compared.", "The gap in r²SCAN+rVV10 is typically 20 to 30% too narrow, by our tests."], "values": {"formation_energy_eV_per_atom": -0.051, "energy_above_hull_meV_per_atom": 279, "cohesive_energy_eV_per_atom": 4.5, "band_gap_eV": 1.93, "gap_is_direct": false, "least_direct_gap_eV": 2.01, "density_g_per_cm3": 3.56, "volume_Å3_per_atom": 13.57, "magnetic_order": "none", "formation_energy_with_spin_orbit_eV_per_atom": -0.05, "band_gap_with_spin_orbit_eV": 1.89, "least_direct_gap_with_spin_orbit_eV": 1.97, "covalent_groups_of_non_metals_per_formula_unit": {"C12H10N4": 1}, "dimensions_of_bonding": 1, "is_polar": false, "nearest_neighbours_Å": {"C–H": 1.08, "C–N": 1.29, "Hg–N": 2.3, "Hg–Br": 2.52}, "neighbours": {"Hg": "2 N at 2.30 and 2.67 Å and 3 Br (1 at 2.52, 1 at 2.71 and 1 at 2.94 Å)", "C1 and C6": "1 H at 1.09 Å, 1 N at 1.29 to 1.33 Å and 1 C at 1.39 to 1.45 Å (N–C–C 122°)", "C2, C3 and C5": "1 H at 1.08 Å and 2 C at 1.38 to 1.39 Å (C–C–C 119°)", "C4": "1 N at 1.35 Å and 2 C at 1.39 and 1.45 Å", "N1": "2 C at 1.33 and 1.35 Å (119° apart) and 1 Hg at 2.30 Å", "N2": "1 C at 1.29 Å, 1 N at 1.38 Å (C–N–N 114°) and 1 Hg at 2.67 Å", "H1, H2, H3, H4 and H5": "1 C at 1.08 to 1.09 Å", "Br1": "1 Hg at 2.52 Å", "Br2": "2 Hg at 2.71 and 2.94 Å (91° apart)"}, "shortest_distances_of_other_pairs_Å": {"Hg–C": 3.18}, "lowest_mixture_of_other_formulas": [{"formula": "NH4Br", "space_group": "P-43m", "share_of_atoms": 0.469, "formation_energy_eV_per_atom": -0.6, "structure_is_from": "the Materials Project"}, {"formula": "C", "share_of_atoms": 0.375}, {"formula": "HgBr", "space_group": "I4/mmm", "share_of_atoms": 0.094, "formation_energy_eV_per_atom": -0.492, "structure_is_from": "the Materials Project"}, {"formula": "N2", "space_group": "P4_2/mnm", "share_of_atoms": 0.047, "formation_energy_eV_per_atom": -0.047, "structure_is_from": "the Materials Project"}, {"formula": "Hg", "share_of_atoms": 0.016}], "energy_above_that_mixture_meV_per_atom": 279}, "measured": ["Measured at 100 K: a = 4.078 Å, b = 9.194 Å, c = 11.753 Å, α = 87.24°, β = 88.00° and γ = 85.70° (Mahmoudi et al., CrystEngComm, 2007; COD 7202837). The relaxed volume is 1.0% smaller. In the measured cell, the relaxed fractional coordinates put every atom but H within 0.07 Å of its measured place, and every H within 0.16 Å. A measured place of H is often rough, above all where it was found with X-rays, which hardly see H and put it too near the atom that it is bonded to.", "Measured: volume 13.71 Å³/atom (100 K, diffraction)."], "structure": {"cell": {"a": 4.033, "b": 9.188, "c": 11.744, "alpha": 87.91, "beta": 88.44, "gamma": 87.64}, "sites": [["Hg", "2i", 0.1071, 0.1309, 0.217], ["C", "2i", -0.0017, 0.8317, 0.3554], ["C", "2i", 0.026, 0.6842, 0.3873], ["C", "2i", 0.1976, 0.589, 0.3161], ["C", "2i", 0.3023, 0.7929, 0.1884], ["C", "2i", 0.3391, 0.6445, 0.2153], ["C", "2i", 0.453, 0.8484, 0.0828], ["N", "2i", 0.1302, 0.8843, 0.2581], ["N", "2i", 0.423, 0.9838, 0.0518], ["H", "2i", 0.0894, 0.3515, 0.5327], ["H", "2i", 0.1357, 0.0908, 0.5911], ["H", "2i", 0.2238, 0.4732, 0.337], ["H", "2i", 0.4055, 0.2294, 0.9691], ["H", "2i", 0.4757, 0.5738, 0.1571], ["Br", "2i", 0.0672, 0.6488, 0.904], ["Br", "2i", 0.4505, 0.8206, 0.6199]], "relaxed_in": "r²SCAN+rVV10", "before_relaxation": {"source": "a measured one from the Crystallography Open Database", "space_group": "P-1", "cell": {"a": 4.078, "b": 9.194, "c": 11.753, "alpha": 87.24, "beta": 88, "gamma": 85.7}, "sites": [["Hg", "2i", 0.1168, 0.1324, 0.2209], ["C", "2i", 0.0077, 0.8336, 0.3562], ["C", "2i", 0.032, 0.6862, 0.3869], ["C", "2i", 0.197, 0.59, 0.3149], ["C", "2i", 0.3015, 0.7924, 0.1888], ["C", "2i", 0.337, 0.6449, 0.2149], ["C", "2i", 0.4508, 0.8498, 0.0816], ["N", "2i", 0.1333, 0.8869, 0.2579], ["N", "2i", 0.4246, 0.985, 0.0531], ["H", "2i", 0.0638, 0.3483, 0.543], ["H", "2i", 0.1029, 0.1005, 0.5929], ["H", "2i", 0.2144, 0.4881, 0.3338], ["H", "2i", 0.4304, 0.2159, 0.9675], ["H", "2i", 0.4564, 0.5813, 0.1644], ["Br", "2i", 0.0652, 0.652, 0.9017], ["Br", "2i", 0.4584, 0.8229, 0.6218]]}}, "notes_on_the_results": {"notes": ["DFT reaches this structure both by itself and after a learned potential has taken the relaxation's first steps. No distortion of lower symmetry was looked for, except any that an order of spins or orbitals brings, so the crystal may be unstable against one.", "Through its 2 N and 3 Br, Hg shares corners with 2 Hg (Hg–Br–Hg 91°). That count leaves out C.", "The strongest bonds, judged by their lengths, form chains, and the shortest contact between those is H–H at 2.57 Å. Between atoms other than H it is Br–Br at 3.53 Å.", "The formation energy is relative to solid Hg, graphite, N₂ molecules, H₂ molecules and solid Br₂.", "The relaxed crystal is itself among the listed phases, and the Materials Project or the COD lists a sample in its space group.", "No moments survive from a start with parallel spins.", "The band gap is indirect, from a point near k = (−0.19, 0.32, 0.45) to Γ. The least direct gap lies at a point near k = (0.15, −0.26, 0.04). Here k is in the reciprocal axes of the conventional cell."]}, "run_times": {"relaxation_and_ground_state": ["The learned potential PET-MAD, first guess at the structure, which DFT may not use (32 atoms): 30 s on 4 vCPUs (AMD EPYC).", "r²SCAN+rVV10 single point, 3 runs (32 atoms): from 11 s to 13 s (both of those: 20 k-points, spin-polarised) on 16 vCPUs (AMD EPYC), summing to 35 s.", "r²SCAN+rVV10 relaxation, 4 runs (32 atoms): from 7 s (20 k-points, 2 steps) to 30 s (20 k-points, 15 steps) on 16 vCPUs (AMD EPYC), summing to 80 s.", "r²SCAN+rVV10 single point with band energies, 3 runs (32 atoms, 20 k-points): from 9 s (bands at 37 k-points) to 19 s (bands at 107 k-points) on 16 vCPUs (AMD EPYC), summing to 37 s.", "r²SCAN+rVV10+SOC single point with band energies (32 atoms, 16 k-points, bands at 14 k-points): 20 s on 16 vCPUs (AMD EPYC).", "Together these used 48 vCPU-minutes."]}}